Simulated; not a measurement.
{"formula": "SrCu12", "space_group": "I4/mmm", "property": "electric field gradients and quadrupole couplings", "method": {"name": "r²SCAN", "program": "dft", "known_error": "In our tests on 74 crystals, 83 quadrupole couplings of various elements lay typically 10% from the measured ones, and within 25% four times in five, though small ones can be far off."}, "notes": ["The gradients are for atoms at rest. Vzz is the tensor's principal value of largest size. A coupling is the size of eQVzz/h, for the isotope's tabulated quadrupole moment Q (Stone, IAEA, INDC(NDS)-0833, 2021). A site's number counts its element's sites in the structure's order."], "caution": "Some of these results are doubtful; see the notes after them.", "structure": {"cell": {"a": 8.518, "c": 4.808}, "sites": [["Sr", "2a", 0, 0, 0], ["Cu", "8f", 0.25, 0.25, 0.25], ["Cu", "8i", 0.3579, 0, 0], ["Cu", "8j", 0.2608, 0.5, 0]], "relaxed_in": "r²SCAN", "starting_structure": "a calculated one from the Alexandria database"}, "values": {"sites": {"Sr": {"Vzz_1e21_V_per_m2": 0.81, "asymmetry": 0.0, "isotope": "87Sr", "quadrupole_coupling_size_MHz": 6.0, "highest_NQR_line_MHz": 1.0}, "Cu1": {"Vzz_1e21_V_per_m2": 4.63, "asymmetry": 0.73, "Vzz_axis": "at 67° to its shortest bond (to Cu)", "isotope": "63Cu", "quadrupole_coupling_size_MHz": 24.6, "highest_NQR_line_MHz": 13.4}, "Cu2": {"Vzz_1e21_V_per_m2": 3.1, "asymmetry": 0.45, "Vzz_axis": "at right angles to c (towards a neighbouring Cu)", "isotope": "63Cu", "quadrupole_coupling_size_MHz": 16.5, "highest_NQR_line_MHz": 8.52}, "Cu3": {"Vzz_1e21_V_per_m2": -3.6, "asymmetry": 0.25, "Vzz_axis": "at right angles to c", "isotope": "63Cu", "quadrupole_coupling_size_MHz": 19.1, "highest_NQR_line_MHz": 9.67}}}, "ground_state": {"method": "r²SCAN", "program": "dft", "energy_above_hull_meV_per_atom": 38, "magnetic_order": "none"}, "notes_on_the_results": {"notes": ["By Löwdin's projections, Cu1's d orbitals hold 9.79 electrons, and dxy + dx²−y² − (dxz + dyz)/2 − dz² is −0.01, with z along the axis of Vzz; Cu2's d orbitals hold 9.81 electrons, and dxy + dx²−y² − (dxz + dyz)/2 − dz² is 0.00, with z along the axis of Vzz; Cu3's d orbitals hold 9.79 electrons, and dxy + dx²−y² − (dxz + dyz)/2 − dz² is +0.02, with z along the axis of Vzz. These counts move charge from anions to cations, so they compare only between sites with like neighbours, and to about 0.03 electron. A positive imbalance makes Vzz more positive, but uneven p orbitals, which aren't counted, often outweigh it.", "At Sr, a coarser mesh of k-points may change the gradient by up to a quarter, or by 0.04 × 10²¹ V/m² where it is small."]}, "run_times": {"this_property": ["r²SCAN single point with electric field gradients (13 atoms, 1,215 k-points): 22 s on 16 vCPUs (AMD EPYC).", "r²SCAN single point with electric field gradients (13 atoms, 500 k-points): 26 s on 4 vCPUs (AMD EPYC).", "r²SCAN single point (13 atoms, 500 k-points): 37 s on 4 vCPUs (AMD EPYC).", "Together these used 10 vCPU-minutes."]}}